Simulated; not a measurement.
{"formula": "AuGeAs", "space_group": "C2", "property": "dielectric response", "method": {"name": "r²SCAN perturbation theory, at 0 K", "program": "dft"}, "notes": ["The indices and the reflectance, at normal incidence, hold well below the gap and above the vibrations, and the polarisability is by Clausius and Mossotti's relation. A single permittivity is a mean over directions, and the single index and the reflectance follow from the mean electronic permittivity. The principal indices are listed lowest first, and the birefringence is their spread.", "Tensors have x along a and y in the plane of a and b, and a Born tensor is that of the atom at its site's listed position, with a row for each direction of the field.", "The listed frequencies are harmonic, at Γ and transverse, with each degenerate set given once. Stability away from Γ wasn't calculated.", "The static permittivity is for a cell that keeps its shape, so it leaves out any part from a piezoelectric strain.", "The values leave out spin–orbit coupling."], "caution": "Some of these results are doubtful; see the notes after them.", "values": {"static_permittivity": 27.1, "electronic_permittivity": 24.5, "ionic_permittivity": 2.54, "refractive_index": 4.95, "principal_refractive_indices": [3.709, 5.359, 5.581], "birefringence": 1.872, "reflectance_below_the_gap": 0.441, "electronic_polarisability_Å3_per_formula_unit": 13.8, "static_permittivity_tensor": [[20.1, 0, -6.9], [0, 35.1, 0], [-6.9, 0, 26.1]], "electronic_permittivity_tensor": [[18.4, 0, -6.9], [0, 31.1, 0], [-6.9, 0, 24.1]], "born_charges_e": [{"site": "Au", "mean": -1.24, "tensor": [[-1.38, -0.3, -0.16], [-1.0, -1.18, -0.36], [-0.03, -0.41, -1.17]]}, {"site": "Ge", "mean": 1.55, "tensor": [[1.19, -0.19, -0.34], [-0.11, 1.88, 0.75], [-0.43, 0.76, 1.58]]}, {"site": "As", "mean": -0.3, "tensor": [[0.19, 0.03, 0.5], [0.6, -0.69, -0.86], [0.45, -1.04, -0.41]]}], "infrared_active_frequencies_cm-1": [68, 93, 106, 108, 118, 173, 180, 199, 229, 234, 243, 248, 251, 255, 260], "permittivity_that_each_adds": [0.77, 0.35, 0.07, 0.04, 0.47, 0.22, 0.17, 0.21, 0.05, 0.0, 0.0, 0.11, 0.0, 0.03, 0.05], "other_optical_frequencies_cm-1": [], "highest_polar_longitudinal_frequency_cm-1": 260}, "structure": {"cell": {"a": 7.51, "b": 6.267, "c": 6.338, "beta": 118.85}, "sites": [["Au", "4c", 0.2486, 0, 0.2468], ["Ge", "4c", 0.1858, 0.3693, 0.0791], ["As", "4c", 0.1853, 0.1255, 0.5851]], "relaxed_in": "r²SCAN", "starting_structure": "a calculated one from the Materials Project"}, "ground_state": {"method": "r²SCAN", "program": "dft", "energy_above_hull_meV_per_atom": 36, "magnetic_order": "none"}, "notes_on_the_results": {"notes": ["The k-mesh may be coarse for the vibrations. It wasn't refined further, since a small error in their forces would change the static permittivity by under 4%.", "The least direct gap is only 0.56 eV in r²SCAN, whose gaps are usually too narrow, so the electronic permittivity and the figures that grow with it may be too large. In our tests r²SCAN's ε∞ was 7% above measurement in GaAs, but 29% in Cu₂O, whose band edge has d states.", "Of the 2.54 that the ions add to the mean permittivity, 0.77 comes from the vibration at 68 cm⁻¹ (kinetic energy 96% Au), 0.47 from that at 118 cm⁻¹ (41% Au, 30% Ge and 29% As) and 0.35 from that at 93 cm⁻¹ (68% Au and 26% Ge). The polar vibrations' mean frequency, weighted by what each adds and taken over inverse squares, is 96 cm⁻¹.", "The lowest optical vibration's kinetic energy is 96% Au, and the highest one's 53% As and 47% Ge.", "With so narrow a gap the electronic permittivity can be far off.", "The remaining notes are on the crystal's structure and ground state.", "The crystal lies 36 meV per atom above another structure of this formula, one from our own calculations in space group Cc.", "In r²SCAN, a gap as narrow as this crystal's is often half the real one, or less."], "on_the_method": {"known_error": "In our tests against measurements, in r²SCAN, electronic permittivities over 5, in transition metals' compounds, were typically 16% too high (12 crystals), and static ones from 20 to 40 were 16% off (20, mostly measured at room temperature)."}}, "run_times": {"this_property": ["r²SCAN DFPT Γ-point phonons, permittivity and Born charges with their ground state (6 atoms, 300 k-points, 1,690-point k-mesh for the density and further k-points of its own for the field's response): 3.8 min on 16 vCPUs (AMD EPYC)."]}}